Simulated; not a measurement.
{"defect": "Ga in place of As (an antisite)", "place": "6.7 Å into the In₀.₅Ga₀.₅As from interface 1, the (001) interface of In₀.₅Ga₀.₅As under InP", "stack": "In₀.₅Ga₀.₅As on InP(001)", "series": ["Ga on the As site of In₀.₅Ga₀.₅As in a stack of In₀.₅Ga₀.₅As on InP(001), by its depth at interface 1, the (001) interface of In₀.₅Ga₀.₅As under InP"], "model": "The clean cell has 192 atoms and is 11.8 × 11.8 Å in the plane. It repeats 19 Å of In₀.₅Ga₀.₅As and 16 Å of InP, with no vacuum. The cell is a coherent (001) superlattice of 19 Å of In₀.₅Ga₀.₅As and 16 Å of InP, with InP's r²SCAN lattice constant in the plane (a = 5.907 Å). The In₀.₅Ga₀.₅As is stretched by 0.3%. An alloy is ordered, so that each site's four neighbours have their sublattice's mean composition, and its band edges differ somewhat from a random one's. Both interfaces have In–As bonds. It was built from the ideal lattices, and r²SCAN relaxed its atoms and its period.", "method": "Plane-wave PAW DFT in our DFT code, with waves that fade out about a cutoff of 510 eV and end at 561, the one k-point (¼, ¼, ¼) and 0.01 eV of Gaussian smearing. The meta-GGA r²SCAN and the screened hybrid HSE06 each relaxed all the atoms, at a fixed lattice. The learned potential PET-MAD, which knows no charge, relaxed 46 starts near this site and proposed 10 forms. Rough neutral single points, and then the relaxed states' orbitals, suggested which charges could be stable with the Fermi level between about -0.3 and 1.1 eV on HSE06's scale below. No charge past ±4 was tried, nor past ±2 in a cell that differs from the clean one only by an O atom or an added H. r²SCAN relaxed the likeliest forms, and some that were built by rule, with the charge +4, +3, +2, +1, 0, −1 or −2. In each charge that it held, it also relaxed any new form among the lowest two that another learned potential found from those forms and 32 or more distortions. That search had two rounds, whose starts and forms are counted together, repeats included. The second had more and other distortions, and handed up to twice as many forms to r²SCAN. HSE06 relaxed the lowest of them and further starts, with the charge 0, −1 or −2. Each charge's lowest state was then solved again, in every functional, with a free spin and a search for lower electronic states. A charge counts only if it stays at the defect. Its periodic images are removed by this study's own solution of Komsa and Pasquarello's model, with a Gaussian charge and a fitted dipole between layers of calculated permittivity, lined up at the far atoms. As a check, HSE06 relaxed each state again in a cell of twice the area, without that search. A layer's band edges are calculated apart, in the same functional on a k-mesh, and lined up by the potential at its inner atoms. They are the bulk material's, and lack a thin layer's confinement, though a monolayer's are those of the lone sheet. A crystal's have r²SCAN's shift from spin–orbit coupling, which nothing else has, and a glass's lie in the tails of its bands. No energy has vibrations or temperature.", "known_errors": "Against 10 measured levels of dangling bonds at Si and SiC under SiO₂, HSE06 was 0.58 eV off on average (28% of the gap). That failed our check, as it did no better between like cases than predicting no change. On Si its +1/0 levels were on average 0.31 eV too low (28%), and its 0/−1 levels 0.13 eV too high (12%). On SiC those of a C adatom over a second-layer C, which may not be the measured centre, were 2.01 eV too high (62%). Against 46 measured levels of main-group defects in bulk crystals, placed in the middle of such stacks' channels, HSE06 gave a value for 43, and was 0.13 eV off on average (7% of the gap). That missed our marks, but beat predicting no change between like cases. Against 24 measured levels of transition metals placed likewise, HSE06 was 0.18 eV off on average (13% of the gap). That passed our check. Against 7 measured valence offsets of heterojunctions, HSE06 was 0.12 eV off on average (23% of their size). That missed our marks, but beat predicting no change between like cases. HSE06's isotropic hyperfine couplings were a median of 22% from 9 measured ones. That missed our marks, but beat predicting no change between like cases. This stack's HSE06 barrier for holes from In₀.₅Ga₀.₅As into InP, as a mean over its interfaces, is 0.11 eV (33%) over the median of 3 laboratories' measurements. A 4×4 k-mesh moved r²SCAN's formation energies of seven defects by up to 0.03 eV (about 1%) in a stack on Si that is 12 Å wide, and a Si vacancy's by 0.18 eV (about 5%) in one of 11 Å. The search for forms had one round unless the method says two, and it can miss a lower one, above all in a glass. After one round, a harder search put some charge over 0.1 eV lower in r²SCAN in 18 of 70 random defects, by 0.55 eV on average (19% of those formation energies) and up to 1.3. After two, a third round did so in 8 of 50 others, by 0.47 eV on average (23% of those formation energies) and up to 1.0. A state with fewer than two unpaired electrons had our DFT code's light search for lower electronic states, and its standard one lowered none of 180 such states. In 139 defects, VASP's r²SCAN levels on the same structures differed by 0.02 eV on average (0.8% of the first layer's HSE06 gap).", "notes": ["At a level outside the gap of In₀.₅Ga₀.₅As, one of the two charges would in time give its carrier to those bands. It stays at the defect here, since this thin cell's gap is wider or its own atoms hold it."], "conventions": "Edges, levels and orbitals count from each functional's own valence edge of In₀.₅Ga₀.₅As, where that layer comes nearest to the defect. A formation energy has the Fermi level there, and exchanges atoms with α-Ga and grey As. A solid element has its r²SCAN structure, with rVV10 for As, a dense k-mesh, and no spin unless it's Cr, Mn, Fe, Co or Ni. A hybrid's energy for a metal is a doubtful zero, as the program often warned there of an unstable state, and its search lowered Co and Ni by 0.1 to 0.3 eV an atom. Atoms keep their numbers in the clean stack. The near atoms' places count from the defect's centre, with z across the layers. Each is at its periodic image nearest that, so a bond may cross the cell's edge. An IAO charge is an atom's charge in our DFT code's intrinsic atomic orbitals. A distortion includes any shift of whole layers against each other, which so small a cell can exaggerate.", "the_site_in_the_clean_stack_in_HSE06": {"atoms": [{"atom": "As68", "bonds_angstrom": ["Ga 2.485", "Ga 2.488", "In 2.621", "In 2.626"], "bond_angles_degrees": [105.7, 108.3, 109.6, 109.6, 110.1, 113.2], "iao_charge": -0.17}]}, "band_edges_eV": {"HSE06": {"In₀.₅Ga₀.₅As": {"valence": 0.0, "conduction": 0.51}, "InP": {"valence": -0.46, "conduction": 0.86}}, "HISS": {"In₀.₅Ga₀.₅As": {"valence": 0.0, "conduction": 0.83}, "InP": {"valence": -0.5, "conduction": 1.2}}, "TASK": {"In₀.₅Ga₀.₅As": {"valence": 0.0, "conduction": 0.82}, "InP": {"valence": -0.47, "conduction": 1.31}}, "r²SCAN": {"In₀.₅Ga₀.₅As": {"valence": 0.0, "conduction": 0.19}, "InP": {"valence": -0.42, "conduction": 0.58}}, "G₀W₀ from HSE06, in the bulk crystal, on HSE06's scale, with no like correction to the defect's levels": {"known_error": "G₀W₀'s edges aren't shown to be better than the hybrids'. It has no vertex terms or vibrations, its gap of Si is 1.41 eV, or 26% over the 1.12 measured at room temperature, and a start from r²SCAN made seven crystals' gaps 6 to 15% narrower.", "In₀.₅Ga₀.₅As": {"valence": -0.54, "conduction": 0.13}, "InP": {"valence": -1.03, "conduction": 0.44}}}, "lowest held charges as the Fermi level rises through the gap of In₀.₅Ga₀.₅As": {"HSE06": ["0", "−1"], "HISS": ["0", "−1"], "TASK": ["0", "−1", "−2"], "r²SCAN": ["0"]}, "charge_transition_levels": [{"charges": "0/−1", "eV": {"HSE06": 0.45, "HISS": 0.54, "TASK": 0.34, "r²SCAN": 0.23}, "against In₀.₅Ga₀.₅As": {"in the gap": ["HSE06", "HISS", "TASK"], "over the conduction edge": ["r²SCAN"]}, "in_HSE06": {"both_charges_can_be_the_lowest": true, "mass_weighted_distortion_angstrom_root_u": 5.4, "from the edges of In₀.₅Ga₀.₅As, eV": {"over_valence": 0.45, "under_conduction": 0.06}, "from the edges of InP, eV": {"over_valence": 0.92, "under_conduction": 0.4}, "at the fixed atoms of charge 0": {"vertical_level_eV": 0.72, "relaxation_energy_eV": 0.26}, "at the fixed atoms of charge −1": {"vertical_level_eV": 0.23, "relaxation_energy_eV": 0.22}, "eV in a cell of twice the area": 0.45}}, {"charges": "−1/−2", "eV": {"HSE06": 0.76, "HISS": 0.92, "TASK": 0.74, "r²SCAN": 0.56}, "against In₀.₅Ga₀.₅As": {"over the conduction edge": ["HSE06", "HISS", "r²SCAN"], "in the gap": ["TASK"]}, "in_HSE06": {"both_charges_can_be_the_lowest": true, "mass_weighted_distortion_angstrom_root_u": 4.1, "from the edges of In₀.₅Ga₀.₅As, eV": {"over_valence": 0.76, "under_conduction": -0.24}, "from the edges of InP, eV": {"over_valence": 1.22, "under_conduction": 0.1}, "at the fixed atoms of charge −1": {"vertical_level_eV": 0.99, "relaxation_energy_eV": 0.23}, "at the fixed atoms of charge −2": {"vertical_level_eV": 0.54, "relaxation_energy_eV": 0.22}, "eV in a cell of twice the area": 0.74}}], "U = E(q+1) + E(q−1) − 2E(q), in eV, by q": {"−1": {"HSE06": 0.3, "HISS": 0.37, "TASK": 0.39, "r²SCAN": 0.33}}, "charge_states": [{"charge": "0", "formation_energy_eV": {"HSE06": 2.23, "HISS": 2.44, "r²SCAN": 2.08}, "in_HSE06": {"net_spin_moment_mu_B": 0, "atoms": [{"atom": "Ga193", "bonds_angstrom": {"Ga63": 2.421, "Ga80": 2.422, "In60": 2.692, "In75": 2.887}, "bond_angles_degrees": [83.1, 107.9, 109.1, 111.1, 111.2, 126.0], "iao_charge": -0.17}], "new_bonds_angstrom": {"In60–Ga193": 2.69, "Ga63–Ga193": 2.42, "In75–Ga193": 2.89, "Ga80–Ga193": 2.42}, "largest_move_of_a_host_atom_angstrom": {"within 5 Å": 0.36, "beyond": 0.17}, "localised_orbitals": [{"eV": 0.72, "spin": "both", "filling": 0.0, "share_on_the_near_atoms": 0.68, "largest_shares": {"Ga193": 0.21, "In75": 0.15, "In60": 0.07, "As83": 0.07}}], "included_correction_for_periodic_images_eV": 0.0, "near_atoms_angstrom": {"Ga193": [0.0, 0.0, 0.0], "Ga63": [1.09, 1.57, -1.49], "Ga80": [1.11, -1.49, 1.55], "In60": [-2.06, -1.23, -1.23], "In75": [-2.11, 1.35, 1.43], "As56": [2.47, 0.06, -2.92], "As72": [2.48, -2.98, 0.07], "As52": [-0.33, -2.74, -2.74], "As71": [2.5, 2.98, 0.0], "As88": [2.51, -0.08, 3.02], "As83": [-0.29, 2.79, 2.8], "As84": [-0.25, -2.98, 3.0], "As51": [-0.27, 3.04, -2.95], "In58": [4.0, -1.46, -1.43], "In73": [4.01, 1.46, 1.52], "As69": [-3.51, 2.97, -0.05], "As70": [-3.5, -2.98, 0.05]}}, "change of HSE06's formation energy in a cell of twice the area, eV": 0.04}, {"charge": "−1", "formation_energy_eV": {"HSE06": 2.68, "HISS": 2.98, "r²SCAN": 2.31}, "in_HSE06": {"net_spin_moment_mu_B": 1, "atoms": [{"atom": "Ga193", "bonds_angstrom": {"Ga63": 2.414, "Ga80": 2.415, "In60": 2.591, "In75": 2.691}, "bond_angles_degrees": [95.4, 108.5, 109.2, 110.8, 110.8, 119.4], "iao_charge": -0.33}], "new_bonds_angstrom": {"In60–Ga193": 2.59, "Ga63–Ga193": 2.41, "In75–Ga193": 2.69, "Ga80–Ga193": 2.41}, "largest_move_of_a_host_atom_angstrom": {"within 5 Å": 0.19, "beyond": 0.06}, "hirshfeld_spins": {"Ga193": 0.23, "In75": 0.2, "As83": 0.07, "In60": 0.07}, "hyperfine_couplings_MHz": [{"atom": "In75", "isotope": "In-115", "isotropic": 966.9, "principal_values": [868.2, 873.3, 1159.3]}, {"atom": "In60", "isotope": "In-115", "isotropic": 470.9, "principal_values": [438.3, 448.4, 526.2]}, {"atom": "As83", "isotope": "As-75", "isotropic": 108.5, "principal_values": [81.3, 84.3, 159.8]}, {"atom": "Ga193", "isotope": "Ga-69", "isotropic": -6.2, "principal_values": [-82.5, -82.0, 145.8]}], "localised_orbitals": [{"eV": 0.12, "spin": "down", "filling": 1.0, "share_on_the_near_atoms": 0.63, "largest_shares": {"Ga193": 0.15, "Ga80": 0.09, "In60": 0.09, "As88": 0.06}}, {"eV": 0.25, "spin": "up", "filling": 1.0, "share_on_the_near_atoms": 0.67, "largest_shares": {"Ga193": 0.18, "In75": 0.13, "As52": 0.07, "As83": 0.07}}, {"eV": 0.98, "spin": "down", "filling": 0.0, "share_on_the_near_atoms": 0.73, "largest_shares": {"Ga193": 0.21, "In75": 0.18, "As83": 0.07, "In60": 0.06}}], "included_correction_for_periodic_images_eV": 0.02, "near_atoms_angstrom": {"Ga193": [-0.18, 0.0, 0.01], "Ga63": [1.03, 1.51, -1.44], "Ga80": [1.05, -1.45, 1.5], "In60": [-1.95, -1.33, -1.32], "In75": [-1.96, 1.41, 1.47], "As56": [2.44, 0.03, -2.92], "As72": [2.45, -2.98, 0.06], "As71": [2.46, 2.97, 0.01], "As88": [2.47, -0.06, 3.01], "As52": [-0.33, -2.87, -2.84], "As83": [-0.29, 2.92, 2.91], "As84": [-0.25, -2.96, 3.0], "As51": [-0.28, 3.01, -2.94], "In58": [3.99, -1.47, -1.43], "In73": [4.0, 1.48, 1.52], "As69": [-3.49, 2.95, 0.0], "As70": [-3.49, -2.97, 0.02]}}, "change of HSE06's formation energy in a cell of twice the area, eV": 0.03}, {"charge": "−2", "formation_energy_eV": {"HSE06": 3.44, "HISS": 3.9, "r²SCAN": 2.88}, "in_HSE06": {"net_spin_moment_mu_B": 0, "atoms": [{"atom": "Ga193", "bonds_angstrom": {"Ga80": 2.394, "Ga63": 2.4, "In75": 2.533, "In60": 2.541}, "bond_angles_degrees": [103.7, 107.6, 108.1, 110.3, 111.1, 115.4], "iao_charge": -0.46}], "new_bonds_angstrom": {"In60–Ga193": 2.54, "Ga63–Ga193": 2.4, "In75–Ga193": 2.53, "Ga80–Ga193": 2.39}, "largest_move_of_a_host_atom_angstrom": {"within 5 Å": 0.12, "beyond": 0.05}, "localised_orbitals": [{"eV": 0.37, "spin": "both", "filling": 1.0, "share_on_the_near_atoms": 0.67, "largest_shares": {"Ga193": 0.17, "In60": 0.11, "Ga80": 0.1, "As88": 0.06}}, {"eV": 0.57, "spin": "both", "filling": 1.0, "share_on_the_near_atoms": 0.72, "largest_shares": {"Ga193": 0.19, "In75": 0.16, "As83": 0.07, "As52": 0.06}}], "included_correction_for_periodic_images_eV": 0.1, "near_atoms_angstrom": {"Ga193": [-0.27, 0.03, 0.06], "Ga63": [1.0, 1.44, -1.42], "Ga80": [1.03, -1.45, 1.42], "In60": [-1.83, -1.39, -1.36], "In75": [-1.84, 1.43, 1.47], "As56": [2.44, 0.01, -2.93], "As71": [2.43, 2.95, 0.01], "As88": [2.43, -0.05, 2.99], "As72": [2.45, -3.0, 0.04], "As52": [-0.31, -2.95, -2.91], "As51": [-0.28, 2.99, -2.93], "As84": [-0.26, -2.94, 2.98], "As83": [-0.31, 3.0, 2.99], "In58": [4.0, -1.48, -1.43], "In73": [3.99, 1.48, 1.53], "As70": [-3.47, -2.95, 0.0], "As69": [-3.49, 2.94, 0.06]}}, "change of HSE06's formation energy in a cell of twice the area, eV": 0.01}], "charges_tried_and_not_held": {"r²SCAN": {"+4": "a hole lay in the stack's own filled states, wholly or in part", "+3": "a hole lay in the stack's own filled states, wholly or in part", "+2": "a hole lay in the stack's own filled states, wholly or in part", "+1": "a hole lay in the stack's own filled states, wholly or in part"}}, "agreement_of_the_functionals": {"formation_energies_of_one_sign": "3 of 3"}, "run_times": ["r²SCAN relaxation in our DFT code, 16 runs (192 atoms): 85 to 1,164 s each on 16 vCPUs (AMD EPYC, Intel Xeon).", "search of the defect's forms with the learned potential PET-MAD, 2 runs (192 atoms): 61 to 153 s each on 16 vCPUs (AMD EPYC, Intel Xeon).", "r²SCAN single point with a search for lower states in our DFT code, 4 runs (192 atoms): 127 to 341 s each on 32 vCPUs (AMD EPYC).", "r²SCAN rough single points on the proposed forms in our DFT code, 3 runs (192 atoms): 94 to 151 s each on 16 vCPUs (AMD EPYC, Intel Xeon).", "r²SCAN relaxation in our DFT code, 10 runs (192 atoms): 150 to 807 s each on 32 vCPUs (AMD EPYC, AMD EPYC 9755, Intel Xeon).", "relaxations with a learned potential, and not DFT, 6 runs (192 atoms): 4 to 9 s each on one shared H100.", "HSE06 relaxation in our DFT code, 4 runs (192 atoms): 293 to 959 s each on 32 vCPUs (AMD EPYC, AMD EPYC 9755, Intel Xeon).", "HSE06 single point with a search for lower states in our DFT code (192 atoms): 58 s on one H200.", "HSE06 single point with a search for lower states in our DFT code, 7 runs (192 atoms): 58 to 85 s each on one H100.", "HISS single point with a search for lower states in our DFT code, 4 runs (192 atoms): 88 to 94 s each on one H100.", "TASK single point with a search for lower states in our DFT code, 3 runs (192 atoms): 18 to 24 s each on one H100.", "TASK single point with a search for lower states in our DFT code (192 atoms): 143 s on 32 vCPUs (AMD EPYC).", "HSE06 relaxation in our DFT code, 4 runs (384 atoms): 62 to 150 s each on one H100."]}